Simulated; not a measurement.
{"formula": "Y4GeTe4", "space_group": "C2/m", "property": "point defect", "of": {"defect": "Te on Ge's site"}, "method": {"name": "r²SCAN+rVV10 supercell at one k-point, searched from several starting structures in PBEsol, corrected for its size, and set against HSE06's band edges", "program": "VASP 6.6.1, with our DFT code for the band edges and the permittivity, and pydefect 0.10.1 for the correction", "known_error": "This sort of defect wasn't checked systematically, but donors' levels deeper than 0.1 eV were 0.4 eV from measured ones on average, and anion vacancies' 0.6 eV; formation energies were 0.5 eV off for Schottky and Frenkel pairs, nearly all in halides, and a like calculation of neutral oxygen vacancies was 0.8 eV off; those tests had no host whose gap r²SCAN closes."}, "notes": ["Charges from +2 to 0 were calculated, in a supercell of 54 atoms whose images lie 11.3 Å apart. There, at one mean-value k-point, away from Γ, VASP relaxed ten defect structures with PBEsol, and then, with r²SCAN+rVV10, the best at each charge that the defect held. A relaxation stops, often at its first step in the second functional, once it is predicted to gain under 4 meV more in the first or 8 meV in the second, and that gain is counted. One that runs out of steps may have up to 50 meV left. The size correction (after Kumagai and Oba) uses a static permittivity of 17 to 24 by axis, from our DFT code's perturbation theory with r²SCAN. That functional gives this crystal next to no gap, so the permittivity is a rough one, from a coarse k-mesh that avoids the points of high symmetry."], "caution": "Some of these results are doubtful; see the notes after them.", "structure": {"cell": {"a": 14.326, "b": 4.29, "c": 10.53, "beta": 120.02}, "sites": [["Y", "4i", 0.1922, 0, 0.2917], ["Y", "4i", 0.4102, 0, 0.0944], ["Ge", "2a", 0, 0, 0], ["Te", "4i", 0.1945, 0, 0.7979], ["Te", "4i", 0.3987, 0, 0.5952]], "relaxed_in": "r²SCAN+rVV10", "starting_structure": "a guess, made by putting other elements into another crystal's structure, and relaxing or resizing it with learned potentials"}, "values": {"host_band_gap_eV": 0.17, "stable_charges": [2, 1, 0], "further_charges_may_be_stable": true, "transition_levels": [{"charges": "+2/+1", "above_valence_band_eV": 0.14, "below_conduction_band_eV": 0.03, "kind": "shallow donor"}, {"charges": "+1/0", "above_valence_band_eV": 0.17, "below_conduction_band_eV": 0.01, "kind": "shallow donor"}], "formation_energy_with_fermi_level_at_valence_band_top_eV": {"+2": -0.71, "+1": -0.56, "0": -0.4}, "formation_energy_with_fermi_level_in_mid_gap_eV": -0.53, "growth_for_these_energies": {"favours_the_defect": "most", "chemical_potentials_from_elements_at_0_K_eV": {"Te": -1.57, "Ge": -0.5}, "in_equilibrium_with": ["solid Y₂Te₃ from the Materials Project", "solid Y₅GeTe₅ from Alexandria"]}, "opposite_growth": {"chemical_potentials_from_elements_at_0_K_eV": {"Te": -1.39, "Ge": 0.0}, "in_equilibrium_with": ["elemental Ge", "solid Y₂GeTe from Alexandria"], "adds_to_formation_energy_eV": 0.32}}, "ground_state": {"method": "r²SCAN+rVV10", "program": "our DFT code", "energy_above_hull_meV_per_atom": 0, "magnetic_order": "none"}, "notes_on_the_results": {"notes": ["Its formation energy is below zero at every Fermi level, so either the crystal takes up this defect in bulk, or a competing phase that would limit it isn't listed.", "Aligned by the mean electrostatic potential, HSE06's valence-band top lies 0.13 eV below r²SCAN+rVV10's, and its conduction-band bottom 0.05 eV above r²SCAN+rVV10's, whose gap is 0.00 eV with the supercell's settings. Since its bands meet or nearly do, r²SCAN+rVV10's edges needn't be the same states as HSE06's, so whatever rests on them is rough. Spin–orbit coupling is left out, and may narrow that gap by up to a few tenths of an eV. Unless it is said below, a deep level stays put while those edges move, so its depth changes by that edge's shift.", "The level (+2/+1) is shallow: no deeper state of its electron was found by a search that began in PBEsol, and a hydrogen-like model with a calculated band mass of 0.25 free-electron masses binds it by roughly 0.032 eV. The level (+1/0) is shallow: no deeper state of its electron was found by a search that began in PBEsol, and a hydrogen-like model with a calculated band mass of 0.25 free-electron masses binds it by under 0.01 eV.", "At a charge of +2, it has 6 Y at 3.11 to 3.14 Å, where Ge had 6 Y at 2.92 Å.", "No run was made at a negative charge, since the search stops where PBEsol shows no level of the defect's own for more electrons, so such a state isn't ruled out.", "With so narrow a gap in r²SCAN the bands are far from parabolic, so the band mass is rough, and so is a shallow level's depth. Only the nearest neighbours are listed, so longer bonds may be left out.", "The remaining notes are on the crystal's structure and ground state.", "The ground state's bands, in r²SCAN+rVV10, touch or overlap only slightly, and that functional can close a real gap."]}, "run_times": {"this_property": ["Our DFT code, r²SCAN single point (9 atoms, 36 k-points): 16 s on 4 vCPUs (Intel Xeon).", "Our DFT code, r²SCAN single point (9 atoms, 300 k-points): 16 s on 16 vCPUs (Intel Xeon).", "Our DFT code, r²SCAN single point with band energies, 2 runs (9 atoms, 180 k-points): 9 s (bands at 27 k-points) and 21 s (bands at 233 k-points) on 16 vCPUs.", "Our DFT code, r²SCAN single point with band energies (9 atoms, 81 k-points, bands at 4 k-points): 22 s on 4 vCPUs (Intel Xeon).", "Our DFT code, HSE06 single point with band energies, 2 runs (9 atoms, 81 k-points, bands at 5 k-points): 3.5 to 4.8 min each on 16 vCPUs.", "Our DFT code, r²SCAN DFPT permittivity and Born charges with their ground state (9 atoms, 30 k-points): 2.5 min on 16 vCPUs (Intel Xeon).", "Our DFT code, r²SCAN DFPT Γ-point phonons with their ground state (9 atoms, 30 k-points): 4.7 min on 16 vCPUs (AMD EPYC).", "pydefect, finite-size charge corrections, 6 runs: 2 to 3 s each on 4 vCPUs, summing to 13 s.", "Its runs, timed or not, include those on the perfect crystal, and any on an element, but not those behind its hull of competing phases."]}}